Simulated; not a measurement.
{"formula": "GaVO4", "space_group": "Cmcm", "property": "point defect", "of": {"defect": "Ga on V's site"}, "method": {"name": "HSE06 supercell at one k-point, with the atoms held where r²SCAN left them after a search in PBEsol, and corrected for its size", "program": "VASP 6.6.1, with our DFT code for the band gap and the permittivities, and pydefect 0.10.1 for the correction", "known_error": "This sort of defect wasn't checked systematically, but donors' levels deeper than 0.1 eV were 0.3 eV from measured ones on average, and anion vacancies' 0.5 eV."}, "notes": ["Charges from +2 to −2 were calculated, in a supercell of 96 atoms whose images lie 11.2 Å apart. There, at one mean-value k-point, away from Γ, VASP relaxed 16 defect structures with PBEsol, and then, with r²SCAN, the best at each charge that the defect held. A relaxation stops, often at its first step in the second functional, once it is predicted to gain under 4 meV more in the first or 8 meV in the second, and that gain is counted. One that runs out of steps may have up to 50 meV left. The size correction (after Kumagai and Oba) uses a static permittivity of 8.9 to 12.8 by axis.", "In such a compound of V, HSE06's gap may be too wide as well as too narrow, and the levels' depths err with it.", "The remaining notes are on the crystal's structure and ground state.", "In our tests on thirteen oxides of pentavalent V, the gap in r²SCAN was from 13% narrower than the measured one to 30% wider, and more often wider."], "caution": "Some of these results are doubtful; see the notes after them.", "values": {"host_band_gap_eV": 4.76, "stable_charges": null, "transition_levels": [{"charges": "+1/-2", "above_valence_band_eV": null, "below_conduction_band_eV": null}]}, "structure": {"cell": {"a": 5.576, "b": 8.194, "c": 6.017}, "sites": [["Ga", "4a", 0, 0, 0], ["V", "4c", 0, 0.3579, 0.25], ["O", "8f", 0, 0.238, 0.0297], ["O", "8g", 0.2338, 0.9794, 0.25]], "relaxed_in": "r²SCAN", "starting_structure": "a calculated one from the Alexandria database"}, "ground_state": {"method": "r²SCAN", "program": "our DFT code", "energy_above_hull_meV_per_atom": 0, "magnetic_order": "none"}, "notes_on_the_results": {"notes": ["VASP then ran HSE06 on four of the defect's structures and on the perfect cell, with the atoms held. Those are the states that were stable in r²SCAN or might become so, and the hybrid hasn't tested any other charge. The valence-band top is the perfect cell's highest level, moved by r²SCAN's step from its k-point to the true top, and the gap of 4.8 eV is HSE06's by our DFT code.", "The study in r²SCAN has these doubts. The closed shell at a charge of 0 came out unstable beside a stable open one, from whose structure it wasn't started. So a lower form or spin of it may have been missed, and its energy and levels aren't settled. That charge may be the lowest in mid-gap, so the energy there isn't settled. The hybrid ran only on its structures, so a level beside a charge of 0 isn't settled here either.", "As the Fermi level rises through the gap, the defect's charge seems to go from +1 to −2. (+1/−2) isn't settled, and came out 2.47 eV above the valence-band top and 2.30 eV below the conduction-band bottom. It takes more than one electron at once (negative U), and there the charge 0 lies 0.10 eV higher and −1 lies 0.20 eV higher.", "Counting from the valence-band top, the study from r²SCAN's energies, in the same gap, has (+1/−1) at 2.26 eV; (−1/−2) at 2.47 eV. Not all of that study's levels are settled.", "At a charge of −2, it has 4 O at 1.79 to 1.90 Å, where V had 4 O at 1.65 to 1.79 Å. At a charge of +1, with one unpaired electron and 96% of the atoms' spin on two O, it has 4 O at 1.80 to 1.93 Å, where V had 4 O at 1.65 to 1.79 Å (of which 2 O are now 3.24 Å away), and lies 2.1 Å off the site.", "At a charge of +1, HSE06 leaves a force of 1.1 eV/Å, net of any in the perfect cell, on an atom, so that state might gain up to some tenths of an eV by relaxing.", "At a charge of +1 it has moved so far that it is really an interstitial beside a vacancy. Only the nearest neighbours are listed, so longer bonds may be left out."]}, "run_times": {"this_property": ["Our DFT code, r²SCAN single point (12 atoms, 60 k-points): 12 s on 4 vCPUs (Intel Xeon).", "Our DFT code, HSE06 single point with band energies (12 atoms, 45 k-points, bands at 3 k-points): 28 s on 16 vCPUs (AMD EPYC).", "Our DFT code, r²SCAN single point with band energies (12 atoms, 180 k-points, bands at 4 k-points): 15 s on 4 vCPUs (Intel Xeon).", "Our DFT code, r²SCAN DFPT Γ-point phonons, permittivity and Born charges with their ground state (12 atoms, 60 k-points, further k-points of its own for the field's response): 12 s on 16 vCPUs (AMD EPYC).", "pydefect, finite-size charge corrections, 19 runs: 2 to 4 s each on 4 vCPUs (AMD EPYC), summing to 48 s.", "Its runs, timed or not, include those on the perfect crystal, and the semilocal search for the defect's structures."]}}